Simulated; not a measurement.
{"formula": "La7PBr12", "space_group": "R-3", "property": "relaxed structure and formation energy", "method": {"name": "r²SCAN+rVV10", "program": "dft"}, "notes": ["A learned potential took the relaxation's first steps, and DFT finished it. No distortion of lower symmetry was looked for, except any that an order of spins or orbitals brings, so the crystal may be unstable against one.", "The hull is built from a list of measured and predicted phases of these elements, in the same method. Most of those were relaxed by a learned potential and then loosely by DFT, which in a few left the potential's cell as it was.", "A label such as La1 counts that element's sites, in the structure's order.", "Our list of phases has no other structure of this formula, so none was compared."], "caution": "Some of these results are doubtful; see the notes after them.", "structure": {"cell": {"a": 15.176, "c": 10.322}, "sites": [["La", "3a", 0, 0, 0], ["La", "18f", 0.0476, 0.1694, 0.3459], ["P", "3b", 0, 0, 0.5], ["Br", "18f", 0.0203, 0.5888, 0.1677], ["Br", "18f", 0.0515, 0.1847, 0.8407]], "relaxed_in": "r²SCAN+rVV10", "before_relaxation": {"source": "a calculated one from the Alexandria database", "space_group": "R-3", "cell": {"a": 15.504, "c": 10.447}, "sites": [["La", "3a", 0, 0, 0], ["La", "18f", 0.044, 0.1663, 0.3481], ["P", "3b", 0, 0, 0.5], ["Br", "18f", 0.0231, 0.5855, 0.1628], ["Br", "18f", 0.0474, 0.178, 0.8383]]}}, "values": {"formation_energy_eV_per_atom": -2.066, "energy_above_hull_meV_per_atom": 26, "cohesive_energy_eV_per_atom": 4.61, "band_gap_eV": 0.06, "gap_is_direct": true, "least_direct_gap_eV": 0.06, "density_g_per_cm3": 4.75, "volume_Å3_per_atom": 34.31, "magnetic_order": "none", "dimensions_of_bonding": 3, "is_polar": false, "nearest_neighbours_Å": {"La–P": 2.79, "La–Br": 3.0}, "neighbours": {"La1": "6 Br at 3.00 Å [LaBr₆ octahedron]", "La2": "1 P at 2.79 Å, 5 Br at 3.00 to 3.12 Å and 4 La (2 at 3.92 and 2 at 3.98 Å) [LaPBr₅ octahedron, angles 84 to 95°]", "P": "6 La at 2.79 Å", "Br1": "3 La (1 at 3.00, 1 at 3.04 and 1 at 3.12 Å)", "Br2": "3 La (1 at 3.00, 1 at 3.08 and 1 at 3.09 Å)"}, "lowest_mixture_of_other_formulas": [{"formula": "La2Br5", "space_group": "P2_1/m", "share_of_atoms": 0.583, "formation_energy_eV_per_atom": -2.213, "structure_is_from": "the Materials Project"}, {"formula": "La3PBr3", "space_group": "I4_132", "share_of_atoms": 0.35, "formation_energy_eV_per_atom": -1.981, "structure_is_from": "the Materials Project"}, {"formula": "LaBr", "space_group": "P6_3/mmc", "share_of_atoms": 0.067, "formation_energy_eV_per_atom": -1.605, "structure_is_by_analogy": true}], "energy_above_that_mixture_meV_per_atom": 26}, "notes_on_the_results": {"notes": ["With a gap as narrow as this crystal's, r²SCAN+rVV10 can put the wrong valley lowest, as it does in Ge.", "Through its 6 Br, La1 shares edges with 6 La. Through its 1 P and 5 Br, La2 shares edges with 6 La, and corners with 3 La (La–P/Br–La 174 to 180°).", "The formation energy is relative to double hcp La, black P (measured enthalpies usually start from red P or else from white P, which lies higher) and solid Br₂.", "No lower state came from starting with parallel spins.", "The band gap is direct, at the zone-boundary point k = (0.5, 0, 0.5). Here k is in the reciprocal axes of the conventional cell.", "In r²SCAN+rVV10, a gap as narrow as this crystal's is often half the real one, or less."], "on_the_method": {"known_error": "On compounds with a large volume per atom in our tests, it missed measured formation enthalpies by 0.06 eV per atom and volumes by 1.7% on average. Its competing phases and elements may have used any of our builds. Put on one zero, their energies agreed within 0.13 meV per atom in nine of ten, but about one magnetic run in fifty ended in another state."}}, "run_times": {"relaxation_and_ground_state": ["The learned potential PET-MAD, first guess at the structure, which DFT may not use (20 atoms): 12 s on 4 vCPUs (Intel Xeon).", "r²SCAN+rVV10 single point, 4 runs (20 atoms): from 18 s (4×4×4 k-mesh) to 27 s (3×3×3 k-mesh, spin-polarised) on 4 vCPUs, summing to 88 s.", "r²SCAN+rVV10 single point, 2 runs (20 atoms): 9 s (3×3×3 k-mesh, spin-polarised, light settings) and 11 s (162 k-points) on 16 vCPUs (AMD EPYC).", "r²SCAN+rVV10 relaxation (20 atoms, 3×3×3 k-mesh, 8 steps): 5 s on one H100 GPU.", "r²SCAN+rVV10 single point with band energies, 2 runs (20 atoms, 32 k-points): 37 s (bands at 9 k-points) and 41 s (bands at 42 k-points) on 4 vCPUs (Intel Xeon 6975P-C).", "Together these used 17 vCPU-minutes and 5 s of an H100."]}}